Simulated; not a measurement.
{"formula": "ErNiGe3", "space_group": "Cmmm", "property": "Bader charges", "method": {"name": "r²SCAN, with Bader's analysis of the density", "program": "our DFT code", "known_error": "In our tests on ten compounds of lanthanides with 4f in the core, our DFT code's charge on the lanthanide was 0.03 to 0.08 e higher than VASP's, and no other element's differed by more."}, "notes": ["Sites are numbered by element in the order of the structure's list, and are given only where an element's atoms differ by 0.05 e or more.", "A Bader charge is not an oxidation state: in a salt it's usually smaller, and in an alloy it also counts how the atoms share the space.", "Our own script averages the atoms' charges, and gives any maximum of the density on a bond between two like atoms of a non-metal or metalloid to those atoms.", "Electrons between the atoms, as in an electride, count as an atom's unless the density has a maximum there.", "The remaining notes are on the crystal's structure and ground state.", "Er is calculated as trivalent, with its 4f electrons held in the core, so their moment and levels are left out. Its PAW file is pslibrary's, regenerated with an added f projector that was set by agreement with VASP."], "values": {"mean_charges_e": {"Er": 1.62, "Ni": -0.56, "Ge": -0.35}, "charges_of_unlike_sites_e": {"Ge1": -0.1, "Ge2": -0.11, "Ge3": -0.85}, "mean_basin_volumes_Å3": {"Er": 15.9, "Ni": 13.9, "Ge": 19.3}}, "structure": {"cell": {"a": 4.053, "b": 21.402, "c": 4.043}, "sites": [["Er", "4i", 0, 0.1684, 0], ["Ni", "4j", 0, 0.3892, 0.5], ["Ge", "4i", 0, 0.4426, 0], ["Ge", "4j", 0, 0.0576, 0.5], ["Ge", "4j", 0, 0.2834, 0.5]], "relaxed_in": "r²SCAN", "starting_structure": "a calculated one from the Materials Project"}, "ground_state": {"method": "r²SCAN", "program": "our DFT code", "energy_above_hull_meV_per_atom": 0, "magnetic_order_without_4f_moments": "none"}, "run_times": {"this_property": ["Our DFT code, r²SCAN single point with Bader charges (10 atoms, 560 k-points): 51 s on 4 vCPUs (AMD EPYC)."]}}